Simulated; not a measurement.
{"formula": "Sc3Cu4Ga2", "space_group": "P-3m1", "property": "optical response and colour of a metal", "method": {"name": "r²SCAN", "program": "dft", "known_error": "In our tests on 21 metals, its reflectance near 633 nm missed the measured one by 4 percentage points in the median, but by 19 to 28 in copper, TiN and AuAl₂, and in an earlier test by 38 in VN."}, "notes": ["The spectrum is that of independent particles, without local fields or spin–orbit coupling. The free electrons' damping isn't calculated, but taken as 0.1 eV. The transitions between bands are smeared by 0.1 eV, and their lifetimes, which would smooth peaks and dips, are left out.", "A reflectance is a flat surface's at normal incidence, and the colour is that of its mirror reflection in daylight. They and ε are means over polarisations. The film is free-standing and has that mean ε, and the sunlight is AM1.5G. The sphere is far smaller than the wavelength, and a value for a range is a mean over photon energy.", "r²SCAN puts the filled d bands of Cu too high, so any transitions from them begin too low, in a true metal by some tenths of an eV.", "The lowest plasmon is taken as the first energy at which ε₁ rises through zero with an ε₂ under 2, or under 5 if that zero is sharp. The strongest peak of energy loss can lie far higher. Over 8 eV ε₁ often grazes zero, so the plasmon can be many eV wide, and another zero could have counted. Its energy hasn't been tested against measurement."], "structure": {"cell": {"a": 4.429, "c": 8.134}, "sites": [["Sc", "1a", 0, 0, 0], ["Sc", "2d", "1/3", "2/3", 0.4054], ["Cu", "2c", 0, 0, 0.3421], ["Cu", "2d", "1/3", "2/3", 0.081], ["Ga", "2d", "1/3", "2/3", 0.7744]], "relaxed_in": "r²SCAN", "starting_structure": "a calculated one from the Alexandria database"}, "values": {"unscreened_plasma_energy_of_free_electrons_eV": 3.53, "least_unscreened_plasma_energy_over_polarisations_eV": 3.43, "polarisation_of_plasmon_and_onset": "none, as they are those of the mean ε", "lowest_plasmon_eV": 14.14, "interband_onset_eV": null, "reflectance_percent": {"450 nm": 46, "550 nm": 50, "633 nm": 54, "650 nm": 56}, "permittivity_at_633_nm": {"ε1": -3.0, "ε2": 16}, "interband_ε2": {"0.5 eV": 32, "0.75 eV": 29, "1 eV": 30, "1.25 eV": 32, "1.5 eV": 33, "2 eV": 16, "3 eV": 12, "5 eV": 9.8}, "plasmonic_quality_−ε1/ε2_at_633_nm": 0.18, "colour_CIELAB": {"L*": 76, "a*": 2, "b*": 5, "C*": 6}, "sunlight_absorbed_by_an_opaque_piece_percent": 45, "daylight_through_a_10_nm_film_percent": 30, "width_of_hyperbolic_range_eV": 0.0, "absorption_of_a_small_sphere_in_water_um2_per_um3": {"400 to 700 nm": 17, "700 to 1350 nm": 4.3}, "mean_interband_ε2_from_800_to_2500_nm": 31}, "ground_state": {"method": "r²SCAN", "program": "dft", "energy_above_hull_meV_per_atom": 86, "magnetic_order": "none"}, "notes_on_the_results": {"notes": ["The free electrons' plasma energy is 3.53 eV (3.4 across c and 3.7 along c). The mean ε₁ first rises through zero at 0.65 eV, but with an ε₂ of 33 that is too damped to count as a plasmon. The lowest zero that is sharp, or has little loss, is the plasmon at 14.14 eV.", "The mean ε₂ of the transitions between bands is already over 1 at 0.3 eV, the lowest energy that is looked at, so no onset is given. A clear window, in which it stays under 1 just above the plasmon, is looked for only where the plasmon lies under 5 eV.", "At 633 nm, by axis, ε is −0.21 + 16i across c and −8.5 + 18i along c. Depending on the polarisation, it reflects 50% across c and 63% along c, a contrast of 13 points.", "The absorption of a small sphere of it in water has no strong, clear peak between 0.5 and 5 eV, but rises to 54 μm² per μm³ by 5 eV. The sphere's plasmon needs ε₁ near −3.5 and a small ε₂.", "From 1.97 eV to 2.56 eV, ε₁ is negative for one polarisation and positive for another, and that is the widest of several such stretches. But to count as hyperbolic it has to be larger in size than ε₂ in both, and no such range is 0.05 eV wide. Within that stretch it comes nearest at 2.44 eV, where ε is 3.5 + 16i across c and −2.2 + 8.9i along c.", "The remaining notes are on the crystal's structure and ground state.", "Another structure of this formula, one from Alexandria in space group C2/m, lies 54 meV per atom below the crystal."]}, "run_times": {"this_property": ["r²SCAN single point with independent-particle optics (9 atoms, 576 k-points, 127 bands, k·p interpolation between the k-points): 95 s on 4 vCPUs (Intel Xeon)."]}}